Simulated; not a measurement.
{"formula": "MgPd2As", "space_group": "Pnma", "property": "electric field gradients and quadrupole couplings", "method": {"name": "r²SCAN", "program": "dft", "known_error": "In our tests on 74 crystals, 83 quadrupole couplings of various elements lay typically 10% from the measured ones, and within 25% four times in five, though small ones can be far off."}, "notes": ["The gradients are for atoms at rest. Vzz is the tensor's principal value of largest size. A coupling is the size of eQVzz/h, for the isotope's tabulated quadrupole moment Q (Stone, IAEA, INDC(NDS)-0833, 2021)."], "caution": "Some of these results are doubtful; see the notes after them.", "structure": {"cell": {"a": 6.653, "b": 7.117, "c": 5.626}, "sites": [["Mg", "4c", 0.0166, 0.25, 0.1552], ["Pd", "8d", 0.2013, 0.0486, 0.5711], ["As", "4c", 0.3743, 0.25, 0.8683]], "relaxed_in": "r²SCAN", "starting_structure": "a calculated one from the Alexandria database"}, "values": {"sites": {"Mg": {"Vzz_1e21_V_per_m2": 0.96, "asymmetry": 0.47, "isotope": "25Mg", "quadrupole_coupling_size_MHz": 4.6, "highest_NQR_line_MHz": 1.33}, "Pd": {"Vzz_1e21_V_per_m2": null}, "As": {"Vzz_1e21_V_per_m2": 7.86, "asymmetry": 0.98, "isotope": "75As", "quadrupole_coupling_size_MHz": 59.1, "highest_NQR_line_MHz": 33.9}}}, "ground_state": {"method": "r²SCAN", "program": "dft", "energy_above_hull_meV_per_atom": 15, "magnetic_order": "none"}, "notes_on_the_results": {"notes": ["In 10²¹ V/m², Vzz comes out as +2.36 (asymmetry 0.92) at Pd. That isn't given as a value, since it's what is left of large parts that cancel, on which our codes have disagreed.", "By Löwdin's projections, As's p orbital along the axis of Vzz holds 1.25 electrons, and the two across it 1.33 each on average. These counts move charge from anions to cations, so they compare only between sites with like neighbours, and to about 0.03 electron. In our tests an imbalance of under 0.2 electron followed the gradient poorly.", "At Mg, a coarser mesh of k-points may change the gradient by up to a quarter, or by 0.04 × 10²¹ V/m² where it is small.", "Where the asymmetry is near 1, Vzz's sign and axis say little."]}, "run_times": {"this_property": ["r²SCAN single point with electric field gradients, 2 runs (16 atoms): 12 s (336 k-points) and 17 s (672 k-points) on 16 vCPUs (AMD EPYC).", "r²SCAN single point (16 atoms, 336 k-points): 19 s on 16 vCPUs (AMD EPYC).", "Together these used 13 vCPU-minutes."]}}